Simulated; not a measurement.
{"formula": "Sc2Ir3Ga5", "space_group": "Cmc2_1", "property": "Bader charges", "method": {"name": "r²SCAN, with Bader's analysis of the density", "program": "our DFT code", "known_error": "In our tests on over 100 crystals, our DFT code's and VASP's mean charges of an element differed by 0.01 e in the median, and by about 0.3 e at most, in perchlorates, where our DFT code's match a calculation with all the electrons."}, "notes": ["Sites are numbered by element in the order of the structure's list, and are given only where an element's atoms differ by 0.05 e or more.", "A Bader charge is not an oxidation state: in a salt it's usually smaller, and in an alloy it also counts how the atoms share the space.", "Our own script averages the atoms' charges, and gives any maximum of the density on a bond between two like atoms of a non-metal or metalloid to those atoms.", "Electrons between the atoms, as in an electride, count as an atom's unless the density has a maximum there.", "The values leave out spin–orbit coupling."], "structure": {"cell": {"a": 4.188, "b": 23.794, "c": 6.668}, "sites": [["Sc", "4a", 0, 0.0233, 0], ["Sc", "4a", 0, 0.3214, 0.0985], ["Ir", "4a", 0, 0.1097, 0.7511], ["Ir", "4a", 0, 0.2733, 0.615], ["Ir", "4a", 0, 0.4526, 0.779], ["Ga", "4a", 0, 0.0989, 0.3742], ["Ga", "4a", 0, 0.2053, 0.9083], ["Ga", "4a", 0, 0.2088, 0.316], ["Ga", "4a", 0, 0.3766, 0.5134], ["Ga", "4a", 0, 0.4475, 0.1651]], "relaxed_in": "r²SCAN", "starting_structure": "a calculated one from the Alexandria database"}, "values": {"mean_charges_e": {"Sc": 1.63, "Ir": -1.67, "Ga": 0.35}, "charges_of_unlike_sites_e": {"Ir1": -1.72, "Ir2": -1.58, "Ir3": -1.7, "Ga1": 0.29, "Ga2": 0.45, "Ga3": 0.18, "Ga4": 0.5, "Ga5": 0.32}, "mean_basin_volumes_Å3": {"Sc": 11.0, "Ir": 24.1, "Ga": 14.4}}, "ground_state": {"method": "r²SCAN", "program": "our DFT code", "energy_above_hull_meV_per_atom": 50, "magnetic_order": "none"}, "run_times": {"this_property": ["Our DFT code, r²SCAN single point with Bader charges (20 atoms, 336 k-points): 69 s on 16 vCPUs (Intel Xeon)."]}}